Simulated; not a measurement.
{"formula": "InAlAs2", "space_group": "I-42d", "property": "point defect", "of": {"defect": "In on Al's site"}, "method": {"name": "HSE06 supercell at one k-point, with the atoms held where r²SCAN+rVV10 left them after a search in PBEsol, and corrected for its size", "program": "VASP 6.6.1, with our DFT code for the band gap and the permittivities, and pydefect 0.10.1 for the correction", "known_error": "This sort of defect wasn't checked systematically, but donors' levels deeper than 0.1 eV were 0.3 eV from measured ones on average, and anion vacancies' 0.5 eV."}, "notes": ["Charges from +2 to −2 were calculated, in a supercell of 48 atoms whose images lie 11.0 Å apart. There, at one mean-value k-point, away from Γ, VASP relaxed 14 defect structures with PBEsol, and then, with r²SCAN+rVV10, the best at each charge that the defect held. A relaxation stops, often at its first step in the second functional, once it is predicted to gain under 4 meV more in the first or 8 meV in the second, and that gain is counted. One that runs out of steps may have up to 50 meV left. The size correction (after Kumagai and Oba) uses a static permittivity of 12.2 to 12.3 by axis.", "VASP then ran HSE06 on one of the defect's structures and on the perfect cell, with the atoms held. Those are the states that were stable in r²SCAN or might become so, and the hybrid hasn't tested any other charge. The valence-band top is the perfect cell's highest level, moved by r²SCAN's step from its k-point to the true top, and the gap of 1.6 eV is HSE06's by our DFT code.", "An electron that might trap itself beside it wasn't sought. Only the nearest neighbours are listed, so longer bonds may be left out.", "The remaining notes are on the crystal's structure and ground state.", "The gap in r²SCAN+rVV10 is typically 20 to 30% too narrow, by our tests."], "values": {"host_band_gap_eV": 1.64, "stable_charges": [0], "transition_levels": []}, "structure": {"cell": {"a": 5.871, "c": 11.689}, "sites": [["In", "4a", 0, 0, 0], ["Al", "4b", 0, 0, 0.5], ["As", "8d", 0.2761, 0.25, 0.125]], "relaxed_in": "r²SCAN+rVV10", "starting_structure": "a calculated one from the Alexandria database"}, "ground_state": {"method": "r²SCAN+rVV10", "program": "our DFT code", "energy_above_hull_meV_per_atom": 0, "magnetic_order": "none"}, "notes_on_the_results": {"notes": ["The defect is neutral at every Fermi level, with no level found in the gap. No positive state was found to be stable in the gap. No negative state was found to be stable in the gap.", "Counting from the valence-band top, the study from r²SCAN+rVV10's energies, in the same gap, has no level in the gap.", "At a charge of 0, it has 4 As at 2.61 Å, where Al had 4 As at 2.45 Å.", "The remaining notes are on the crystal's structure and ground state.", "An estimate puts this formula's other structure higher. It rests on a stored DFT result in our DFT code's r²SCAN, shifted by a fit to the scale of our DFT code's r²SCAN+rVV10. Only the shift depends on a structure that a learned potential relaxed."]}, "run_times": {"this_property": ["Our DFT code, r²SCAN single point, 2 runs (8 atoms): 7 s (75 k-points) and 9 s (200 k-points) on 4 vCPUs (AMD EPYC).", "Our DFT code, r²SCAN single point with band energies, 3 runs (8 atoms): from 5 s (5×5×5 k-mesh, bands at 4 k-points) to 12 s (75 k-points, bands at 49 k-points) on 4 vCPUs (AMD EPYC), summing to 26 s.", "Our DFT code, HSE06 single point with band energies (8 atoms, 75 k-points, bands at 3 k-points): 39 s on 16 vCPUs (AMD EPYC).", "Our DFT code, r²SCAN DFPT Γ-point phonons, permittivity and Born charges with their ground state (8 atoms, 147 k-points, 8×8×8 k-mesh for the density and further k-points of its own for the field's response): 49 s on 16 vCPUs (AMD EPYC).", "pydefect, finite-size charge corrections, 14 runs: 2 to 3 s each on 4 vCPUs (Intel Xeon), summing to 29 s.", "Its runs, timed or not, include those on the perfect crystal, and the semilocal search for the defect's structures."]}}